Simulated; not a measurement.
{"formula": "Cs2Ag2TiS4", "space_group": "P4_2/mcm", "property": "relaxed structure and ground state", "method": {"name": "PBE+D3", "program": "dft", "in_general": "The crystal is relaxed with density functional theory in a plane-wave PAW code, using PBE+D3, with spin. That is PBE, a GGA functional, with the D3(BJ) correction for dispersion forces. DFT starts from a learned potential's guess (PET-MAD or PET-OMat) where that lies near the starting structure, and from the starting structure too where the guess goes far. A few collinear magnetic orders are tried wherever a moment survives, and the relaxation keeps the starting symmetry unless such an order lowers it. All this is at 0 K, for perfectly ordered crystals, without zero-point energy, spin–orbit coupling or a Hubbard U."}, "structure": {"cell": {"a": 5.978, "c": 13.628}, "sites": [["Cs", "4i", 0.2702, 0.2702, 0], ["Ag", "4e", 0, 0.5, 0.25], ["Ti", "2b", 0, 0, 0.25], ["S", "8o", 0.2166, 0.2166, 0.3518]], "relaxed_in": "PBE+D3", "starting_structure": "a measured one from the Crystallography Open Database", "before_relaxation": {"space_group": "P4_2/mcm", "cell": {"a": 6.024, "c": 13.566}, "sites": [["Cs", "4i", 0.2714, 0.2714, 0], ["Ag", "4e", 0, 0.5, 0.25], ["Ti", "2b", 0, 0, 0.25], ["S", "8o", 0.2148, 0.2148, 0.3519]]}}, "values": {"volume_Å3_per_atom": 27.06, "density_g_per_cm3": 4.48, "formation_energy_eV_per_atom": -1.025, "band_gap_eV": 1.52, "least_direct_gap_eV": 1.83, "magnetic_order": "none"}, "measured": ["Measured at 153 K: a = 6.024 Å and c = 13.566 Å (Huang and Ibers, Inorganic Chemistry, 2001; COD 4319682). The relaxed volume is 1.1% smaller. In the measured cell, the relaxed fractional coordinates put every atom within 0.02 Å of its measured place."], "notes_on_the_results": {"notes": ["Relaxed Cs₂Ag₂TiS₄: space group P4_2/mcm, 18 atoms in the primitive cell, 27.06 Å³ per atom, 4.48 g/cm³", "Neighbours: Cs has 8 S (4 at 3.56 and 4 at 3.69 Å) [CsS₈ cube]. Ag has 4 S at 2.54 Å and 2 Ti at 2.99 Å [AgS₄ tetrahedron, angles 96 to 119°]. Ti has 4 S at 2.30 Å and 4 Ag at 2.99 Å [TiS₄ tetrahedron]. S has 1 Ti at 2.30 Å, 2 Ag at 2.54 Å and 4 Cs (2 at 3.56 and 2 at 3.69 Å). The shortest Cs–Cs distance is 3.89 Å.", "Formation energy: −1.025 eV per atom, from bcc Cs (space group Im-3m), fcc Ag (space group Fm-3m), ω-Ti (space group P6/mmm; PBE+D3 puts this form 15 meV per atom lower than hcp Ti) and orthorhombic S₈ (space group Fddd).", "Magnetism: no moments survive from a start with parallel spins.", "Band gap (PBE+D3): 1.52 eV, indirect, from M to Γ. The least direct gap is 1.83 eV, at M."]}, "run_times": {"this_calculation": ["PBE+D3 single point, 2 runs (18 atoms): 11 s (18 k-points, spin-polarised) and 11 s (100 k-points) on 4 vCPUs (AMD EPYC).", "PBE+D3 relaxation (18 atoms, 18 k-points, 5 steps): 9 s on 4 vCPUs (AMD EPYC).", "PBE+D3 single point with band energies, 2 runs (18 atoms, 18 k-points): 7 s (bands at 11 k-points) and 10 s (bands at 30 k-points) on 4 vCPUs (AMD EPYC).", "s-dftd3, D3 dispersion energies at several volumes (18 atoms): 1 s on 4 vCPUs (AMD EPYC).", "Together these used 3.3 vCPU-minutes."]}}